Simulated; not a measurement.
{"formula": "In5GaSn2", "space_group": "Pbam", "property": "plasma frequency and Fermi velocity", "method": {"name": "r²SCAN", "program": "The DFT code and BoltzTraP2 26.3.1", "known_error": "In our tests on 28 metals, its plasma frequencies missed the measured ones by 13% in the median and were mostly too high, most of all in the magnets Fe and FeSn, at 1.7 and 2.6 times the measured."}, "notes": ["BoltzTraP2 interpolated the bands from 11505 irreducible k-points. The sums over the Fermi surface are at 300 K, without spin–orbit coupling. The plasma frequency is Drude's, unscreened. All electrons are taken to have one mean free path λ, which isn't calculated. Correlations that make electrons heavier are left out.", "The remaining notes are on the crystal's structure and ground state.", "r²SCAN puts grey tin, the reference for Sn, about 0.1 eV per atom too far below white tin, the metal (against the real difference in Mehl et al., arXiv:2010.07168). So a metal's formation energy can be about 0.1 eV too high for each Sn atom, as our fit to measured intermetallics also finds, with a wide scatter. That changes its energy above the hull only where elemental Sn is a competing phase."], "values": {"plasma_frequency_eV": 7.51, "rms_fermi_velocity_1e5_m_per_s": 11.1, "resistivity_times_mean_free_path_1e-16_ohm_m2": 10.3, "lowest_plasma_frequency_eV": 7.0, "highest_plasma_frequency_eV": 8.2, "resistivity_times_mean_free_path_along_best_axis_1e-16_ohm_m2": 8.62, "resistivity_times_mean_free_path_along_worst_axis_1e-16_ohm_m2": 11.8}, "structure": {"cell": {"a": 8.479, "b": 14.364, "c": 3.361}, "sites": [["In", "2a", 0, 0, 0], ["In", "4g", -0.0047, 0.2324, 0], ["In", "4h", 0.2205, 0.3798, 0.5], ["Ga", "2c", 0, 0.5, 0], ["Sn", "4h", 0.2255, 0.6162, 0.5]], "relaxed_in": "r²SCAN", "starting_structure": "a calculated one from the Alexandria database"}, "ground_state": {"method": "r²SCAN", "program": "dft", "energy_above_hull_meV_per_atom": 94, "magnetic_order": "none"}, "notes_on_the_results": {"notes": ["The plasma frequency is 8.20 eV along c, 7.27 along b and 7.00 along a, with a root mean square of 7.51. On their own k-mesh, these sums have 0.45 states per eV and atom at the Fermi level.", "The resistivity times λ is 8.62 × 10⁻¹⁶ Ω m² along c, 11.0 along b and 11.8 along a, with a harmonic mean of 10.3."]}, "run_times": {"this_property": ["r²SCAN single point with band energies, 25 runs (16 atoms, 108 k-points): from 13 s (bands at 48 k-points) to 2.4 min (bands at 1,068 k-points) on 16 vCPUs, summing to 26 min.", "BoltzTraP2, band interpolation and Boltzmann transport, 5 runs (16 atoms): from 7 s (12 bands, 48 irreducible k-points) to 37 s (14 bands, 1,560 irreducible k-points) on 4 vCPUs (AMD EPYC), summing to 92 s.", "BoltzTraP2, band interpolation and Boltzmann transport, 2 runs (16 atoms, 14 bands): 85 s (4,270 irreducible k-points) and 10 min (11,505 irreducible k-points) on 32 vCPUs.", "Together these used 13 vCPU-hours."]}}